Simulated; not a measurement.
{"formula": "La2PdAs", "space_group": "Cmcm", "property": "relaxed structure and formation energy", "method": {"name": "r²SCAN+rVV10", "program": "dft"}, "notes": ["A learned potential took the relaxation's first steps, and DFT finished it. No distortion of lower symmetry was looked for, except any that an order of spins or orbitals brings, so the crystal may be unstable against one.", "The hull is built from a list of measured and predicted phases of these elements, in the same method. Most of those were relaxed by a learned potential and then loosely by DFT, which in a few left the potential's cell as it was.", "In our tests the cohesive energies of 22 transition metals missed by 0.4 eV per atom on average, and a compound carries its elements' errors in proportion.", "The states at the Fermi level are averaged over about 0.1 eV.", "A label such as La1 counts that element's sites, in the structure's order.", "Our list of phases has no other structure of this formula, so none was compared."], "values": {"formation_energy_eV_per_atom": -1.269, "energy_above_hull_meV_per_atom": 59, "cohesive_energy_eV_per_atom": 5.26, "band_gap_eV": 0.0, "states_at_fermi_level_per_eV_per_atom": 0.67, "unenhanced_sommerfeld_coefficient_mJ_per_K2_per_mol_of_atoms": 1.59, "density_g_per_cm3": 6.89, "volume_Å3_per_atom": 27.66, "magnetic_order": "none", "dimensions_of_bonding": 3, "is_polar": false, "nearest_neighbours_Å": {"Pd–Pd": 2.87, "La–As": 2.97}, "neighbours": {"La1": "1 As at 2.97 Å, 6 Pd (4 at 3.09 and 2 at 3.24 Å) and 2 La at 3.80 Å", "La2": "5 As (4 at 3.03 and 1 at 3.05 Å) and 1 Pd at 3.58 Å [LaAs₅ square pyramid]", "Pd": "2 Pd at 2.87 Å and 7 La (4 at 3.09, 2 at 3.24 and 1 at 3.58 Å)", "As": "6 La (1 at 2.97, 4 at 3.03 and 1 at 3.05 Å) [AsLa₆ octahedron]"}, "lowest_mixture_of_other_formulas": [{"formula": "LaAs", "space_group": "Fm-3m", "share_of_atoms": 0.5, "formation_energy_eV_per_atom": -1.834, "structure_is_from": "the Materials Project"}, {"formula": "LaPd", "space_group": "Cmcm", "share_of_atoms": 0.5, "formation_energy_eV_per_atom": -0.822, "structure_is_from": "the Materials Project"}], "energy_above_that_mixture_meV_per_atom": 59}, "structure": {"cell": {"a": 4.178, "b": 24.14, "c": 4.387}, "sites": [["La", "4c", 0, 0.0642, 0.25], ["La", "4c", 0, 0.3134, 0.25], ["Pd", "4c", 0, 0.4615, 0.25], ["As", "4c", 0, 0.1872, 0.25]], "relaxed_in": "r²SCAN+rVV10", "before_relaxation": {"source": "a calculated one from the Alexandria database", "space_group": "Cmcm", "cell": {"a": 4.203, "b": 24.333, "c": 4.394}, "sites": [["La", "4c", 0, 0.0649, 0.25], ["La", "4c", 0, 0.3127, 0.25], ["Pd", "4c", 0, 0.4613, 0.25], ["As", "4c", 0, 0.1873, 0.25]]}}, "notes_on_the_results": {"notes": ["Through its 1 As, La1 shares corners with 5 La (La–As–La 90 to 180°). Through its 5 As, La2 shares edges with 8 La, and corners with 9 La (La–As–La 90 to 180°). That count leaves out Pd.", "The formation energy is relative to double hcp La, fcc Pd (ferromagnetic in r²SCAN+rVV10, unlike the real metal; the moments lower that metal by about 10 meV per Pd atom) and grey As.", "No lower state came from starting with parallel or opposed spins."], "on_the_method": {"known_error": "On compounds with a large volume per atom in our tests, it missed measured formation enthalpies by 0.06 eV per atom and volumes by 1.7% on average. Its competing phases and elements may have used any of our builds. Put on one zero, their energies agreed within 0.13 meV per atom in nine of ten, but about one magnetic run in fifty ended in another state."}}, "run_times": {"relaxation_and_ground_state": ["The learned potential PET-MAD, first guess at the structure, which DFT may not use (8 atoms): 14 s on 4 vCPUs (AMD EPYC).", "r²SCAN+rVV10 single point, 9 runs (8 atoms): from 17 s (160 k-points, light settings) to 38 s (160 k-points, spin-polarised, light settings) on 4 vCPUs (AMD EPYC), summing to 4.0 min.", "r²SCAN+rVV10 single point, 3 runs: from 12 s (8 atoms, 480 k-points) to 36 s (16 atoms, 144 k-points, spin-polarised, light settings) on 16 vCPUs (AMD EPYC), summing to 65 s.", "r²SCAN+rVV10 relaxation (8 atoms, 243 k-points, 5 steps): 13 s on 16 vCPUs (AMD EPYC).", "r²SCAN+rVV10 single point with band energies (8 atoms, 200 k-points, bands at 236 k-points): 23 s on 16 vCPUs (AMD EPYC).", "Together these used 44 vCPU-minutes."]}}